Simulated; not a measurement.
{"formula": "Mg14GaBi", "space_group": "P-6m2", "property": "relaxed structure and formation energy", "method": {"name": "r²SCAN", "program": "dft", "known_error": "On alloys and other crystals with few anions or none in our tests, it missed measured formation enthalpies by 0.05 eV per atom and volumes by 1.5% on average. Its competing phases and elements may have used any of our builds. Put on one zero, their energies agreed within 0.13 meV per atom in nine of ten, but about one magnetic run in fifty ended in another state."}, "notes": ["A learned potential took the relaxation's first steps, and DFT finished it. No distortion of lower symmetry was looked for, except any that an order of spins or orbitals brings, so the crystal may be unstable against one.", "The values with spin–orbit coupling rest on a further run, with no atom moved. All the others leave it out.", "The hull is built from a list of measured and predicted phases of these elements, in the same method. Most of those were relaxed by a learned potential and then loosely by DFT, which in a few left the potential's cell as it was.", "Without spin–orbit coupling, which lowers free atoms of Tl, Pb, Bi and Po, the cohesive energy is too high.", "The states at the Fermi level are averaged over about 0.1 eV.", "A label such as Mg1 counts that element's sites, in the structure's order.", "The formation energy is relative to hcp Mg, α-Ga and rhombohedral Bi.", "The relaxed crystal is itself among the listed phases, one from the Materials Project."], "caution": "Some of these results are doubtful; see the notes after them.", "values": {"formation_energy_eV_per_atom": -0.026, "energy_above_hull_meV_per_atom": 56, "cohesive_energy_eV_per_atom": 1.84, "band_gap_eV": 0.0, "states_at_fermi_level_per_eV_per_atom": 0.35, "unenhanced_sommerfeld_coefficient_mJ_per_K2_per_mol_of_atoms": 0.84, "density_g_per_cm3": 2.86, "volume_Å3_per_atom": 22.42, "magnetic_order": "none", "formation_energy_with_spin_orbit_eV_per_atom": -0.02, "band_gap_with_spin_orbit_eV": 0.0, "states_at_fermi_level_with_spin_orbit_per_eV_per_atom": 0.35, "dimensions_of_bonding": 3, "is_polar": false, "nearest_neighbours_Å": {"Mg–Mg": 3.09, "Mg–Ga": 3.1, "Mg–Bi": 3.16}, "neighbours": {"Mg1": "12 Mg (6 at 3.16 and 6 at 3.17 Å) [anticuboctahedron]", "Mg2": "10 Mg at 3.09 to 3.20 Å and 2 Ga at 3.16 Å [anticuboctahedron]", "Mg3": "10 Mg (4 at 3.16, 2 at 3.17 and 4 at 3.24 Å) and 2 Bi at 3.16 Å [anticuboctahedron]", "Mg4": "10 Mg at 3.09 to 3.24 Å, 1 Ga at 3.10 Å and 1 Bi at 3.25 Å [anticuboctahedron]", "Ga": "12 Mg (6 at 3.10 and 6 at 3.16 Å) [anticuboctahedron]", "Bi": "12 Mg (6 at 3.16 and 6 at 3.25 Å) [anticuboctahedron]"}, "lowest_mixture_of_other_formulas": [{"formula": "Mg", "share_of_atoms": 0.625}, {"formula": "Mg5Ga2", "space_group": "Ibam", "share_of_atoms": 0.219, "formation_energy_eV_per_atom": -0.142, "structure_is_from": "the Materials Project"}, {"formula": "Mg3Bi2", "space_group": "Ia-3", "share_of_atoms": 0.156, "formation_energy_eV_per_atom": -0.324, "structure_is_from": "the Materials Project"}], "energy_above_that_mixture_meV_per_atom": 56}, "structure": {"cell": {"a": 6.328, "c": 10.348}, "sites": [["Mg", "2g", 0, 0, 0.2506], ["Mg", "3j", 0.835, 0.165, 0], ["Mg", "3k", 0.8332, 0.1668, 0.5], ["Mg", "6n", 0.5006, 0.4994, 0.241], ["Ga", "1c", "1/3", "2/3", 0], ["Bi", "1d", "1/3", "2/3", 0.5]], "relaxed_in": "r²SCAN", "before_relaxation": {"source": "a calculated one from the Materials Project", "space_group": "P-6m2", "cell": {"a": 6.396, "c": 10.335}, "sites": [["Mg", "2g", 0, 0, 0.2508], ["Mg", "3j", 0.8337, 0.1663, 0], ["Mg", "3k", 0.8336, 0.1664, 0.5], ["Mg", "6n", 0.5021, 0.4979, 0.2447], ["Ga", "1c", "1/3", "2/3", 0], ["Bi", "1d", "1/3", "2/3", 0.5]]}}, "notes_on_the_results": {"notes": ["Learned potentials relaxed some other structures of this formula and put them higher, and DFT didn't calculate them, so one may still be lower. The nearest is in space group Amm2, and is estimated to lie about 10 meV per atom higher.", "No moments survive from a start with parallel spins."]}, "run_times": {"relaxation_and_ground_state": ["The learned potential PET-MAD, first guess at the structure, which DFT may not use (16 atoms): 10 s on 4 vCPUs (AMD EPYC).", "r²SCAN single point, 3 runs (16 atoms): from 12 s (144 k-points, light settings) to 58 s (144 k-points, spin-polarised, light settings) on 4 vCPUs, summing to 1.9 min.", "r²SCAN relaxation, 2 runs (16 atoms): 67 s (144 k-points, 7 steps) and 85 s (847 k-points, 4 steps) on 4 vCPUs (Intel Xeon 6975P-C).", "r²SCAN single point with band energies (16 atoms, 196 k-points, bands at 88 k-points): 66 s on 4 vCPUs (Intel Xeon 6975P-C).", "r²SCAN single point with density of states (16 atoms, 75 k-points, 600-point k-mesh for the density of states): 27 s on 4 vCPUs (Intel Xeon Platinum 8375C).", "r²SCAN+SOC single point with density of states (16 atoms, 75 k-points, 600-point k-mesh for the density of states): 3.1 min on 4 vCPUs (Intel Xeon Platinum 8259CL).", "Together these used 37 vCPU-minutes."]}}